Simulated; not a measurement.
{"formula": "LiMg4Os2H13", "space_group": "P6_3/mmc", "property": "point defect", "of": {"defect": "interstitial H"}, "method": {"name": "HSE06 supercell at one k-point, with the atoms held where r²SCAN left them after a search in PBEsol, and corrected for its size", "program": "VASP 6.6.1, with our DFT code for the band gap and the permittivities, and pydefect 0.10.1 for the correction", "known_error": "Hydrogen's levels were 0.09 eV from measured ones on average in eight semiconductors, though in wide gaps it came out deep where a shallow state is also seen."}, "notes": ["Charges from +1 to −1 were calculated, in a supercell of 160 atoms whose images lie 9.4 Å apart. There, at one mean-value k-point, away from Γ, VASP relaxed twelve defect structures with PBEsol, and then, with r²SCAN, the best at each charge that the defect held. A relaxation stops, often at its first step in the second functional, once it is predicted to gain under 4 meV more in the first or 8 meV in the second, and that gain is counted. One that runs out of steps may have up to 50 meV left. The size correction (after Kumagai and Oba) uses a static permittivity of 8.5 to 18.9 by axis.", "Only its likeliest places were calculated, so a lower one may have been missed. Only the nearest neighbours are listed, so longer bonds may be left out.", "In such a compound of Os, HSE06's gap may be too wide as well as too narrow, and the levels' depths err with it.", "The remaining notes are on the crystal's structure and ground state.", "The gap in r²SCAN is typically 20 to 30% too narrow, by our tests.", "With spin–orbit coupling a gap in r²SCAN is usually too narrow, so it needn't be nearer the real one than the gap without."], "values": {"host_band_gap_eV": 4.59, "stable_charges": [1, -1], "transition_levels": [{"charges": "+1/-1", "above_valence_band_eV": 2.83, "below_conduction_band_eV": 1.76}]}, "structure": {"cell": {"a": 4.696, "c": 18.359}, "sites": [["Li", "2c", "1/3", "2/3", 0.25], ["Mg", "4e", 0, 0, 0.1493], ["Mg", "4f", "1/3", "2/3", 0.5525], ["Os", "4f", "1/3", "2/3", 0.1046], ["H", "2b", 0, 0, 0.25], ["H", "12k", 0.1648, 0.3296, 0.0514], ["H", "12k", 0.4992, 0.9984, 0.1604]], "relaxed_in": "r²SCAN", "starting_structure": "a calculated one from the Materials Project"}, "ground_state": {"method": "r²SCAN", "program": "our DFT code", "energy_above_hull_meV_per_atom": 0, "magnetic_order": "none"}, "notes_on_the_results": {"notes": ["VASP then ran HSE06 on four of the defect's structures and on the perfect cell, with the atoms held. Those are the states that were stable in r²SCAN or might become so, and the hybrid hasn't tested any other charge. The valence-band top is the perfect cell's highest level, moved by r²SCAN's step from its k-point to the true top, and the gap of 4.6 eV is HSE06's by our DFT code. These values leave out spin–orbit coupling, which narrows the ground state's gap by 0.13 eV.", "As the Fermi level rises through the gap, the defect's charge goes from +1 to −1. (+1/−1) lies 2.83 eV above the valence-band top and 1.76 eV below the conduction-band bottom. It takes more than one electron at once (negative U), and there the charge 0 lies 1.32 eV higher.", "Counting from the valence-band top, the study from r²SCAN's energies, in the same gap, has (+1/−1) at 2.89 eV.", "At a charge of −1, it has 3 Li at 1.93 Å and 6 H at 2.21 Å, and 3 Li atoms have moved 0.8 Å towards it. At a charge of +1, it has 1 Os at 1.66 Å, 2 H at 1.79 to 1.82 Å and 1 Li at 1.95 Å."]}, "run_times": {"this_property": ["Our DFT code, HSE06 single point with band energies (40 atoms, 16 k-points, bands at 1 k-point): 35 s on 16 vCPUs (AMD EPYC).", "Our DFT code, r²SCAN single point with band energies (40 atoms, 72 k-points, bands at 4 k-points): 14 s on 4 vCPUs (AMD EPYC).", "Our DFT code, r²SCAN DFPT Γ-point phonons, permittivity and Born charges with their ground state (40 atoms, 50 k-points, further k-points of its own for the field's response): 68 s on 16 vCPUs (AMD EPYC).", "pydefect, finite-size charge corrections, 18 runs: 2 to 7 s each on 4 vCPUs, summing to 54 s.", "Its runs, timed or not, include those on the perfect crystal, and the semilocal search for the defect's structures."]}}